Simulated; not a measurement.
{"formula": "NiPdAl", "space_group": "P4/nmm", "property": "electric field gradients and quadrupole couplings", "method": {"name": "r²SCAN", "program": "our DFT code", "known_error": "In our tests on 74 crystals, 83 quadrupole couplings of various elements lay typically 10% from the measured ones, and within 25% four times in five, though small ones can be far off."}, "notes": ["The gradients are for atoms at rest. Vzz is the tensor's principal value of largest size. A coupling is the size of eQVzz/h, for the isotope's tabulated quadrupole moment Q (Stone, IAEA, INDC(NDS)-0833, 2021).", "The gradient at Pd is what is left of large parts that cancel. In our repeats of gradients over 0.3 × 10²¹ V/m² that passed our other checks, our DFT code's and VASP's sizes differed by over a quarter at 3 of 36 sites of Pd and 12 of 55 of Pt.", "The gradient at Ni is less sure than the known error says. In our repeats of gradients over 0.3 × 10²¹ V/m² that passed our other checks, our DFT code's and VASP's sizes differed by over a quarter at 17 of 48 sites of Ni and 12 of 44 of Ir, against 4% of all others."], "caution": "Some of these results are doubtful; see the notes after them.", "values": {"sites": {"Ni": {"Vzz_1e21_V_per_m2": 1.7, "asymmetry": 0.0, "isotope": "61Ni", "quadrupole_coupling_size_MHz": 6.64, "highest_NQR_line_MHz": 3.32}, "Pd": {"Vzz_1e21_V_per_m2": -6.07, "asymmetry": 0.0, "isotope": "105Pd", "quadrupole_coupling_size_MHz": 96.8, "highest_NQR_line_MHz": 29.1}, "Al": {"Vzz_1e21_V_per_m2": -1.18, "asymmetry": 0.0, "Vzz_axis": "along c (towards a neighbouring Pd)", "isotope": "27Al", "quadrupole_coupling_size_MHz": 4.18, "highest_NQR_line_MHz": 1.25}}}, "structure": {"origin_choice": 2, "cell": {"a": 3.506, "c": 6.434}, "sites": [["Ni", "2a", 0.75, 0.25, 0], ["Pd", "2c", 0.25, 0.25, 0.3575], ["Al", "2c", 0.25, 0.25, 0.7463]], "relaxed_in": "r²SCAN", "starting_structure": "a calculated one from the Alexandria database"}, "ground_state": {"method": "r²SCAN", "program": "our DFT code", "energy_above_hull_meV_per_atom": 92, "magnetic_order": "none"}, "notes_on_the_results": {"notes": ["By Löwdin's projections, Al's p orbital along the axis of Vzz holds 0.84 electrons, and the two across it 0.75 each on average. These counts move charge from anions to cations, so they compare only between sites with like neighbours, and to about 0.03 electron. In our tests an imbalance of under 0.2 electron followed the gradient poorly.", "At Ni and Pd, a coarser mesh of k-points may change the gradient by up to a quarter, or by 0.04 × 10²¹ V/m² where it is small."]}, "run_times": {"this_property": ["Our DFT code, r²SCAN single point with electric field gradients (6 atoms, 5,054 k-points): 12 s on 16 vCPUs (AMD EPYC).", "Our DFT code, r²SCAN single point with electric field gradients (6 atoms, 2,268 k-points): 18 s on 4 vCPUs (AMD EPYC).", "Our DFT code, r²SCAN single point (6 atoms, 1,152 k-points): 16 s on 4 vCPUs (AMD EPYC).", "Together these used 5.5 vCPU-minutes."]}}